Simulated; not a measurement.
{"formula": "CaLaCu2Ga2", "space_group": "P-3m1", "property": "orbital make-up of the electronic states", "method": {"name": "r²SCAN, with Löwdin's projections of the states", "program": "our DFT code", "known_error": "In our tests on 61 crystals, our DFT code and VASP agreed within 0.05 eV on a centre and 1 point on a share nine times in ten, but another choice of orbitals often changes a share by 10 to 60% of itself, and typically moves a centre by 0.1 eV, or by 0.3 for an early metal's d and 0.7 for a metal's p."}, "notes": ["Our DFT code projects the states on free atoms' orbitals, made orthogonal by Löwdin's method, and our own script averages over energy, so counts and shares are approximate.", "A shell's centre is the mean energy of the middle 80% of its filled states, over all its element's atoms, and its marks are the means around their 10% and 90% points. Its count includes its share of the bonds, so a formally empty shell has one too.", "Energies are from the Fermi level, and states are counted down to −12 eV, or −17 for La 5d, Ga 4s and Ga 4p. A shell may have gaps between its marks, so its centre is a mean and needn't be a level. Weight in a distant band can pull a mark far out, and the centre too.", "Densities of states are of both spins, and are converged to about 5%, except beside narrow peaks and in dips. Those at the Fermi level are averaged over about 0.1 eV, so beside a steep edge they take in its tail.", "The rest of the states lies in shells that aren't named, such as most elements' outer s, or in no orbital, as between the atoms. Most metals' empty p shells aren't projected on, so their neighbours' counts and shares take in part of that weight.", "The empty d shell of Ca is projected on for the shares, and not for the counts.", "The d shells of Ca and La are wide enough to take in part of the neighbours' states, so their weight in the filled states and at the Fermi level can be too high.", "The f shell of La is empty in the free atom, so its count is mixed in from other states, and its weight in the filled states and at the Fermi level depends much on the projection."], "structure": {"cell": {"a": 4.293, "c": 8.115}, "sites": [["Ca", "1a", 0, 0, 0], ["La", "1b", 0, 0, 0.5], ["Cu", "2d", "1/3", "2/3", 0.2388], ["Ga", "2d", "1/3", "2/3", 0.7551]], "relaxed_in": "r²SCAN", "starting_structure": "a calculated one from the Alexandria database"}, "values": {"filled_shells": {"La 5d": {"electrons_per_atom": 2.2, "centre_eV": -2.02, "lower_mark_eV": -6.1, "upper_mark_eV": -0.2}, "La 4f": {"electrons_per_atom": 0.1, "centre_eV": -1.45, "lower_mark_eV": -4.1, "upper_mark_eV": -0.1}, "Cu 3d": {"electrons_per_atom": 9.7, "centre_eV": -3.03, "lower_mark_eV": -3.5, "upper_mark_eV": -2.6}, "Ga 4s": {"electrons_per_atom": 1.4, "centre_eV": -6.19, "lower_mark_eV": -7.4, "upper_mark_eV": -2.2}, "Ga 4p": {"electrons_per_atom": 2.7, "centre_eV": -1.77, "lower_mark_eV": -4.0, "upper_mark_eV": -0.2}}, "states_at_the_fermi_level_per_eV_per_atom": 0.81, "mean_states_per_eV_per_atom_in_ranges_from_the_fermi_level": {"−1.5 to 0 eV": 0.6, "−0.3 to 0 eV": 0.85, "0 to 0.3 eV": 0.77, "0 to 1.5 eV": 0.56}, "shares_at_the_fermi_level_percent": {"Ga 4p": 48, "La 5d": 24, "Ca 3d": 9, "Cu 3d": 7, "La 4f": 3, "Ga 4s": 1, "the rest": 7}, "states_at_the_fermi_level_per_eV_per_atom_of_its_element": {"Ca 3d": 0.45, "La 5d": 1.16, "La 4f": 0.14, "Cu 3d": 0.17, "Ga 4s": 0.03, "Ga 4p": 1.18}}, "ground_state": {"method": "r²SCAN", "program": "our DFT code", "energy_above_hull_meV_per_atom": 55, "magnetic_order": "none"}, "notes_on_the_results": {"notes": ["Within 1.5 eV of the Fermi level the density of states, per eV and atom and averaged over about 0.1 eV, is highest (0.89) at −0.15 eV. It stays above half of that from −1.23 to +0.53 eV. Within 1.5 eV of the Fermi level it is lowest (0.28) at the lower end of that range."]}, "run_times": {"this_property": ["Our DFT code, r²SCAN single point with density of states, 2 runs (6 atoms, 500 k-points, 2,592-point k-mesh for the density of states): 14 s each on 16 vCPUs (AMD EPYC).", "Of these, the runs added for the analysis of the shells (methods run: r²SCAN) used 3.7 vCPU-minutes.", "Of these, the runs added for the analysis of the Fermi level (methods run: r²SCAN) used 3.7 vCPU-minutes.", "A calculation may also rest on runs that weren't added for it."]}}